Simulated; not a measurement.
{"material": "amorphous Sn₇₁Mg₂₉ oxide", "nominal_atomic_percent": {"Mg": 10.7, "O": 63.1, "Sn": 26.2}, "how_its_cells_were_made": "The learned potential PET-MAD-S 1.6 cooled 6 melts of about 99 atoms (starting temperature 3300 to 3800 K) at 73 to 240 K/ps, with its pressure corrected to DFT's, to 45% of their starting temperature, and then to 300 K in a few ps. VASP, in r²SCAN+rVV10 without spin, then relaxed each glass's atoms and volume at 0 K. Springs kept the hot anions from pairing. So fast a quench leaves more disorder than a real glass has, and the composition may really crystallise or unmix.", "cells": 6, "density": {"method": "The volume that VASP's r²SCAN+rVV10 gave after the learned potential's quench.", "known_error": "It was 4% from the measured density (root mean square) in 45 oxide glasses and dense films.", "g_per_cm3": 5.88}, "thermal_conductivity": {"method": "Calculated by the harmonic theory of Allen and Feldman, in r²SCAN+rVV10 without spin, by our plane-wave PAW DFT code. That relaxed each cell's atoms again at its volume, to 0.003 eV/Å, and found its force constants by perturbation theory, at 500 eV and Γ. They were interpolated to 4×4×4 wavevectors, with the long-ranged forces of the Born charges. A mode's diffusivity sums its couplings to the others by the heat flux, and we gave that sum's delta function a Gaussian's standard deviation of 1.2 meV, which is four spacings of the lower half of the modes. The modes have Bose–Einstein statistics, and the structure is frozen at every temperature. Anharmonicity, the long free paths of sound waves, any electrons' heat and a film's interfaces are left out.", "known_error": "It usually reads low, and it failed its check on films. For about 55 bulk oxide glasses at room temperature, it gave a median 0.8 of the measured value, and 0.65 to 1.1 for eight in ten. About a quarter of those were measured as diffusivities, which we multiplied by our own heat capacities. For 19 oxide and nitride films the median was 0.8 too, but that range was 0.5 to 1.6, and it predicted the changes between one laboratory's films no better than assuming none. In–Zn and In–Ga–Zn oxides read 0.45 to 0.75, and no oxide of Hf or Zr could be checked. Other temperatures are nearly unchecked, and the cold values can be much lower still, as Si₃N₄'s was at 100 K.", "numerical_tests": "In tests on three to fourteen oxide cells each, other k-points, a higher cutoff or HSE06 moved the value at 300 K by under 2%. Twice the atoms moved Al₂O₃'s by 2%, and SiO₂'s by −1 ± 8%. VASP's force constants, with our own sum, agreed within 3% in two cells.", "at_300_k_w_per_m_k": 0.85, "its_standard_error_over_the_cells": 0.01, "by_cell_at_300_k_w_per_m_k": {"1": 0.847, "2": 0.814, "3": 0.853, "4": 0.901, "5": 0.843, "6": 0.839}, "thermal_diffusivity_at_300_k_mm2_per_s": 0.338, "by_temperature_w_per_m_k": {"100 K": 0.431, "150 K": 0.595, "200 K": 0.712, "250 K": 0.793, "300 K": 0.85, "400 K": 0.919, "500 K": 0.957, "600 K": 0.98}}, "minimum_thermal_conductivity": {"method": "Cahill and Pohl's formula, for comparison, with the speeds of sound from Voigt's averages of VASP's r²SCAN+rVV10 elastic constants. For those a learned potential proposed how the ions follow a strain.", "known_error": "For about 75 oxides and nitrides, the value at 300 K was a median 1.0 times the measured one, and 0.7 to 1.6 for eight in ten. Such cells' Young's moduli average about a fifth under the measured ones, so the speeds are probably a tenth low.", "longitudinal_and_transverse_speeds_km_per_s": [5.62, 2.96], "at_300_k_w_per_m_k": 1.0, "at_high_temperature_w_per_m_k": 1.2}, "thermodynamics": {"method": "Our harmonic sums over the same r²SCAN+rVV10 modes of our DFT code, at constant volume.", "known_error": "They weren't checked against measurements. They leave out anharmonicity, expansion, the glass transition and the configurational entropy.", "heat_capacity_j_per_g_k": {"100 K": 0.167, "150 K": 0.259, "200 K": 0.332, "250 K": 0.387, "300 K": 0.427, "400 K": 0.478, "500 K": 0.507, "600 K": 0.525}, "vibrational_entropy_at_300_k_j_per_k_and_mole_of_atoms": 18.8, "zero_point_energy_mev_per_atom": 69.5}, "vibrations": {"method": "Our sums over the same harmonic r²SCAN+rVV10 modes and Allen–Feldman diffusivities of our DFT code, with the cells pooled. A participation ratio is 1 where all atoms share a mode's energy equally.", "known_error": "They weren't checked against measurements. In four cells of various glasses, VASP's wavenumbers agreed within about 5 cm⁻¹ (root mean square). So small a cell describes the lowest band poorly, and overstates a localised mode's participation ratio.", "columns": ["per cent of the modes", "their mean diffusivity in mm²/s", "per cent of the conductivity at 300 K", "their mean participation ratio at Γ", "per cent of the infrared intensity at Γ, by the Born charges of every cell"], "by_wavenumber_per_cm": {"0 to 50": [0.9, 1.294, 4.8, 0.2, 0.0], "50 to 100": [6.1, 0.579, 13.7, 0.25, 0.9], "100 to 150": [9.1, 0.453, 15.8, 0.29, 2.0], "150 to 200": [9.2, 0.39, 13.4, 0.36, 4.1], "200 to 250": [9.0, 0.342, 11.0, 0.39, 6.5], "250 to 300": [8.0, 0.307, 8.3, 0.39, 8.0], "300 to 350": [7.7, 0.274, 6.8, 0.35, 9.7], "350 to 400": [7.0, 0.249, 5.3, 0.34, 9.5], "400 to 450": [6.9, 0.244, 4.7, 0.31, 10.5], "450 to 500": [6.4, 0.26, 4.3, 0.29, 12.7], "500 to 550": [6.2, 0.246, 3.6, 0.27, 11.0], "550 to 600": [6.0, 0.243, 3.2, 0.26, 8.9], "600 to 650": [5.4, 0.224, 2.4, 0.23, 5.9], "650 to 700": [4.8, 0.18, 1.5, 0.18, 4.4], "700 to 750": [4.1, 0.13, 0.8, 0.12, 3.4], "750 to 800": [2.7, 0.085, 0.3, 0.06, 2.2], "800 to 850": [0.5, 0.019, 0.0, 0.02, 0.5], "850 to 900": [0.1, 0.006, 0.0, 0.02, 0.0]}}, "dielectric_response": {"method": "Perturbation theory in r²SCAN+rVV10 by our DFT code, on a shifted 2×2×2 mesh, with the ions' part from the harmonic modes at Γ. One soft mode can dominate that part in a cell, so these are medians over every cell.", "known_error": "These weren't themselves checked against measurements. In 356 oxide cells both constants were a median 2% above those of a method in VASP, whose static constant erred by about 25% against measured oxides. That one was 1.6 to 1.8 times too high for five of nine films with much La or Zr, and only 0.4 to 0.6 of the four highest measured constants, those of Nb₂O₅, SrTa₂O₆, LaLuO₃ and a bismuth borate.", "electronic_dielectric_constant": 3.96, "static_dielectric_constant": 13.4, "mean_born_charges_e": {"Mg": 2.14, "O": -2.02, "Sn": 4.0}}, "notes_on_the_results": {"remarks": ["1 of the 6 melts showed Bragg peaks at first, and ended amorphous only when cooled again, faster."]}, "run_times": ["r²SCAN+rVV10 relaxation, perturbation theory with a field and Allen–Feldman sums in our DFT code, 6 runs (98 to 100 atoms): 536 to 664 s each on 16 vCPUs (AMD EPYC)."]}